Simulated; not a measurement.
{"formula": "Li2ScPaSe4", "space_group": "P2/m", "property": "relaxed structure and formation energy", "method": {"name": "r²SCAN", "program": "dft", "known_error": "On compounds of Pa to Cm in our tests, with or without rVV10, it missed over 50 measured formation enthalpies by 0.07 to 0.08 eV per atom and 147 volumes by 2.2% on average. Its competing phases and elements may have used any of our builds. Put on one zero, their energies agreed within 0.13 meV per atom in nine of ten, but about one magnetic run in fifty ended in another state."}, "notes": ["A learned potential took the relaxation's first steps, and DFT finished it. No distortion of lower symmetry was looked for, except any that an order of spins or orbitals brings, so the crystal may be unstable against one.", "The values with spin–orbit coupling rest on a further run, with no atom moved and the spins started along c. All the others leave it out. With Pa to Cm we haven't tested the coupling's effect on the formation energy against measurement, and it can differ much between functionals and between programs.", "The hull is built from a list of measured and predicted phases of these elements, in the same method. Most of those were relaxed by a learned potential and then loosely by DFT, which in a few left the potential's cell as it was.", "In our tests the cohesive energies of 22 transition metals missed by 0.4 eV per atom on average, and a compound carries its elements' errors in proportion.", "In our tests the cohesive energies of Th to Cm missed by up to 1 eV per atom.", "The states at the Fermi level are averaged over about 0.1 eV.", "A label such as Li1 counts that element's sites, in the structure's order.", "Our list of phases has no other structure of this formula, so none was compared.", "Few compounds of Pa have been made, so a missing competing phase is likelier than usual.", "A partly filled 5f shell has several states in r²SCAN, and a calculation can end in one that is up to 0.1 eV per atom above the lowest, with another gap and another ranking of the magnetic orders.", "The moments on protactinium are the spins alone, without the orbital moment, which opposes the spin and is usually as large or larger. The real moments on protactinium, and their order, may be quite different, or they may vanish.", "Protactinium has no stable isotope, so this crystal is radioactive.", "r²SCAN puts the filled 5f levels of protactinium too high and the empty ones too low, which can close a gap.", "r²SCAN can give a metal moments that are too large, or that the real one lacks, and can choose the wrong order."], "structure": {"cell": {"a": 6.895, "b": 3.909, "c": 6.935, "beta": 108.63}, "sites": [["Li", "1a", 0, 0, 0], ["Li", "1e", 0.5, 0.5, 0], ["Sc", "1f", 0, 0.5, 0.5], ["Pa", "1g", 0.5, 0, 0.5], ["Se", "2m", 0.2374, 0, 0.7455], ["Se", "2n", 0.2332, 0.5, 0.2407]], "relaxed_in": "r²SCAN", "before_relaxation": {"source": "a calculated one from the Alexandria database", "space_group": "P2/m", "cell": {"a": 6.851, "b": 3.919, "c": 6.941, "beta": 108.81}, "sites": [["Li", "1a", 0, 0, 0], ["Li", "1e", 0.5, 0.5, 0], ["Sc", "1f", 0, 0.5, 0.5], ["Pa", "1g", 0.5, 0, 0.5], ["Se", "2m", 0.2399, 0, 0.7481], ["Se", "2n", 0.2345, 0.5, 0.2399]]}}, "values": {"formation_energy_eV_per_atom": -1.646, "energy_above_hull_meV_per_atom": 36, "cohesive_energy_eV_per_atom": 4.6, "band_gap_eV": 0.0, "states_at_fermi_level_per_eV_per_atom": 0.37, "unenhanced_sommerfeld_coefficient_mJ_per_K2_per_mol_of_atoms": 0.86, "density_g_per_cm3": 5.68, "volume_Å3_per_atom": 22.14, "magnetic_order": "antiferromagnetic", "kind_of_order_is_decided_in_this_method": true, "net_moment_μB_per_formula_unit": 0.0, "formation_energy_with_spin_orbit_eV_per_atom": -1.645, "band_gap_with_spin_orbit_eV": 0.0, "states_at_fermi_level_with_spin_orbit_per_eV_per_atom": 0.44, "dimensions_of_bonding": 3, "is_polar": false, "nearest_neighbours_Å": {"Li–Se": 2.73, "Sc–Se": 2.76, "Pa–Se": 2.85}, "neighbours": {"Li1": "6 Se (4 at 2.73 and 2 at 2.76 Å) [LiSe₆ octahedron]", "Li2": "6 Se (2 at 2.85 and 4 at 2.86 Å) [LiSe₆ octahedron, angles 86 to 94°]", "Sc": "6 Se (4 at 2.76 and 2 at 2.77 Å) [ScSe₆ octahedron]", "Pa": "6 Se (2 at 2.85 and 4 at 2.88 Å) [PaSe₆ octahedron, angles 85 to 95°]", "Se1": "2 Sc at 2.76 Å, 3 Li (1 at 2.76 and 2 at 2.86 Å) and 1 Pa at 2.85 Å", "Se2": "3 Li (2 at 2.73 and 1 at 2.85 Å), 1 Sc at 2.77 Å and 2 Pa at 2.88 Å"}, "shortest_distances_of_other_pairs_Å": {"Li–Li": 3.91, "Sc–Sc": 3.91, "Pa–Pa": 3.91, "Sc–Pa": 3.96, "Li–Sc": 3.98, "Li–Pa": 3.98}, "lowest_mixture_of_other_formulas": [{"formula": "LiScSe2", "space_group": "R-3m", "share_of_atoms": 0.5, "formation_energy_eV_per_atom": -1.831, "structure_is_by_analogy": true}, {"formula": "Pa2Se3", "space_group": "Pnma", "share_of_atoms": 0.312, "formation_energy_eV_per_atom": -1.596, "structure_is_by_analogy": true}, {"formula": "Li2Se", "space_group": "Fm-3m", "share_of_atoms": 0.188, "formation_energy_eV_per_atom": -1.429, "structure_is_from": "the Materials Project"}], "energy_above_that_mixture_meV_per_atom": 36}, "notes_on_the_results": {"notes": ["Through its 6 Se, Li1 shares edges with 6 Li, 4 Sc and 2 Pa, and corners with 6 Pa. Through its 6 Se, Li2 shares edges with 6 Li, 2 Sc and 4 Pa, and corners with 6 Sc. Through its 6 Se, Sc shares edges with 6 Li, 2 Sc and 4 Pa, and corners with 6 Li. Through its 6 Se, Pa shares edges with 6 Li, 4 Sc and 2 Pa, and corners with 6 Li.", "The formation energy is relative to bcc Li, hcp Sc (ferromagnetic in r²SCAN, unlike the real metal; the moments lower that metal by about 40 meV per Sc atom), tetragonal Pa and trigonal Se."]}, "run_times": {"relaxation_and_ground_state": ["The learned potential PET-MAD, first guess at the structure, which DFT may not use (8 atoms): 17 s on 4 vCPUs (Intel Xeon).", "r²SCAN single point, 4 runs (8 atoms): from 22 s (54 k-points, spin-polarised) to 44 s (200 k-points, spin-polarised, light settings) on 4 vCPUs (Intel Xeon), summing to 1.9 min.", "r²SCAN single point, 16 runs (spin-polarised): from 6 s (8 atoms, 210 k-points, light settings) to 1.8 min (16 atoms, 120 k-points, light settings) on 16 vCPUs (Intel Xeon), summing to 7.3 min.", "r²SCAN relaxation (8 atoms, 240 k-points, spin-polarised, 5 steps): 32 s on 16 vCPUs (Intel Xeon).", "r²SCAN single point with band energies (16 atoms, 252 k-points, bands at 192 k-points, spin-polarised): 86 s on 16 vCPUs (Intel Xeon).", "r²SCAN single point with density of states (16 atoms, 70 k-points, 560-point k-mesh for the density of states, spin-polarised): 40 s on 16 vCPUs (Intel Xeon).", "r²SCAN+SOC single point with density of states (16 atoms, 70 k-points, 560-point k-mesh for the density of states): 2.5 min on 16 vCPUs (Intel Xeon).", "Together these used 3.5 vCPU-hours."]}}